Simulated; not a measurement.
{"formula": "K2AmTeO6", "space_group": "Fm-3m", "property": "orbital make-up of the electronic states", "method": {"name": "r²SCAN, with Löwdin's projections of the states", "program": "our DFT code", "known_error": "In our tests on 61 crystals, our DFT code and VASP agreed within 0.05 eV on a centre and 1 point on a share nine times in ten, but another choice of orbitals often changes a share by 10 to 60% of itself, and typically moves a centre by 0.1 eV, or by 0.3 for an early metal's d and 0.7 for a metal's p."}, "notes": ["Our DFT code projects the states on free atoms' orbitals, made orthogonal by Löwdin's method, and our own script averages over energy, so counts and shares are approximate.", "A shell's centre is the mean energy of the middle 80% of its filled states, over all its element's atoms, and its marks are the means around their 10% and 90% points. Its count includes its share of the bonds, so a formally empty shell has one too.", "What a shell has below the lowest energy that is counted, as in the 2s bands of N, O and F, is left out, so its count can be short.", "Energies are from the valence-band top, and states are counted down to −12 eV, or −17 for K 3p and Te 5s. A shell may have gaps between its marks, so its centre is a mean and needn't be a level. Weight in a distant band can pull a mark far out, and the centre too.", "In reality the 5f states of Am are much changed by spin–orbit coupling and by correlation, which are left out, so their figures are only a rough guide.", "The shares of the highest filled and the lowest empty state are means over any states that are degenerate with them. Those within 0.3 eV can differ, since a flatter band nearby can outweigh that state.", "The rest of the states lies in shells that aren't named, such as most elements' outer s, or in no orbital, as between the atoms. Most metals' empty p shells aren't projected on, so their neighbours' counts and shares take in part of that weight.", "The d shell of Am is wide enough to take in part of the neighbours' states, so its weight in the filled states can be too high.", "These states are calculated without spin–orbit coupling, which would split Te 5p.", "The remaining notes are on the crystal's structure and ground state.", "A partly filled 5f shell has several states in r²SCAN, and a calculation can end in one that is up to 0.1 eV per atom above the lowest, with another gap and another ranking of the magnetic orders. In our tests against measurement, r²SCAN bound trivalent americium too weakly, by about 0.8 eV for each Am atom, and tetravalent by 0.4. So it can make americium divalent where it really isn't.", "r²SCAN puts the filled 5f levels of americium too high and the empty ones too low, so the real gap may be much wider than r²SCAN's, as it was by 1.5 to 2 eV in our tests of three dioxides.", "The ground state leaves out spin–orbit coupling, which may narrow its gap.", "r²SCAN can choose the wrong magnetic order, or give one to a crystal that really has none."], "caution": "The crystal's structure or ground state is in some doubt; see the notes after the results.", "values": {"filled_shells": {"K 3p": {"electrons_per_atom": 6.0, "centre_eV": -11.88, "lower_mark_eV": -12.0, "upper_mark_eV": -11.8}, "Am 6d": {"electrons_per_atom": 1.5, "centre_eV": -3.43, "lower_mark_eV": -7.8, "upper_mark_eV": -2.0}, "Am 5f": {"electrons_per_atom": 5.9, "centre_eV": -1.28, "lower_mark_eV": -3.0, "upper_mark_eV": -0.3}, "Te 5s": {"electrons_per_atom": 0.7, "centre_eV": -9.53, "lower_mark_eV": -10.4, "upper_mark_eV": -8.9}, "Te 5p": {"electrons_per_atom": 1.2, "centre_eV": -5.66, "lower_mark_eV": -6.2, "upper_mark_eV": -4.6}, "O 2p": {"electrons_per_atom": 4.9, "centre_eV": -2.55, "lower_mark_eV": -5.6, "upper_mark_eV": -0.9}}, "shares_within_0.3_eV_of_the_valence_band_top_percent": {"Am 5f": 49, "O 2p": 48, "the rest": 3}, "shares_within_0.3_eV_of_the_conduction_band_bottom_percent": {"Am 5f": 78, "O 2p": 14, "Te 5s": 1, "Te 5p": 1, "the rest": 5}, "shares_of_the_highest_filled_state_percent": {"O 2p": 58, "Am 5f": 41, "the rest": 1}, "shares_of_the_lowest_empty_state_percent": {"Am 5f": 80, "O 2p": 11, "Te 5s": 3, "the rest": 6}, "other_spins_edge_below_the_valence_band_top_eV": 0.58, "other_spins_edge_above_the_conduction_band_bottom_eV": 1.93, "top_and_bottom_have_opposite_spins": false}, "structure": {"cell": {"a": 8.279}, "sites": [["K", "8c", 0.25, 0.25, 0.25], ["Am", "4a", 0, 0, 0], ["Te", "4b", 0.5, 0.5, 0.5], ["O", "24e", 0.2666, 0, 0]], "relaxed_in": "r²SCAN", "starting_structure": "a guess, made by putting other elements into another crystal's structure, with its cell estimated from like compounds, by learned potentials and a fit to DFT's volumes"}, "ground_state": {"method": "r²SCAN", "program": "our DFT code", "energy_above_hull_meV_per_atom": null, "magnetic_order": "ferromagnetic"}, "notes_on_the_results": {"notes": ["The highest energy at which K 3p holds most of the states is −11.78 eV, and the next band begins 1.70 eV above that.", "The remaining notes are on the crystal's structure and ground state.", "The ground state's moments on americium are the spins alone, without the orbital moments that spin–orbit coupling brings. The real moments on americium, and their order, may be quite different, or they may vanish.", "An order of the f orbitals strains the crystal by up to 0.7% and shifts atoms by up to 0.02 Å, which is averaged out in the structure that is given.", "The f electrons can settle in several states here, and a plain start needn't reach the lowest. So after a first relaxation and search of the magnetic orders, our DFT code searched for it, on coarse settings and with no symmetry imposed. The r²SCAN structure and order were then found again, starting from that search's orbitals, which may have less symmetry than the structure that is given. A lower state may still exist, as in a larger cell. The crystal isn't compared with competing phases, since their orbitals weren't searched in that way. The ground state wasn't run with spin–orbit coupling, since such a run can't be started from chosen orbitals here."]}, "run_times": {"this_property": ["Our DFT code, r²SCAN single point with density of states (10 atoms, 7×7×7 k-mesh, 13×13×13 k-mesh for the density of states, spin-polarised): 2.0 min on 4 vCPUs (Intel Xeon)."]}}